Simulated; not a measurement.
{"formula": "BaClF", "space_group": "P4/nmm", "property": "Bader charges", "method": {"name": "r²SCAN, with Bader's analysis of the density", "program": "our DFT code", "known_error": "In our tests on over 100 crystals, our DFT code's and VASP's mean charges of an element differed by 0.01 e in the median, and by about 0.3 e at most, in perchlorates, where our DFT code's match a calculation with all the electrons."}, "notes": ["A Bader charge is not an oxidation state: in a salt it's usually smaller, and in an alloy it also counts how the atoms share the space.", "Our own script averages the atoms' charges, and gives any maximum of the density on a bond between two like atoms of a non-metal or metalloid to those atoms.", "The remaining notes are on the crystal's structure and ground state.", "The gap of a halide in r²SCAN is typically 25 to 35% too narrow, by our tests."], "structure": {"origin_choice": 2, "cell": {"a": 4.405, "c": 7.24}, "sites": [["Ba", "2c", 0.25, 0.25, 0.2039], ["Cl", "2c", 0.25, 0.25, 0.6495], ["F", "2a", 0.75, 0.25, 0]], "relaxed_in": "r²SCAN", "starting_structure": "a measured one from the Crystallography Open Database"}, "values": {"mean_charges_e": {"Ba": 1.67, "Cl": -0.82, "F": -0.85}, "mean_basin_volumes_Å3": {"Ba": 24.4, "Cl": 31.6, "F": 14.3}}, "ground_state": {"method": "r²SCAN", "program": "our DFT code", "energy_above_hull_meV_per_atom": 0, "magnetic_order": "none"}, "run_times": {"this_property": ["Our DFT code, r²SCAN single point with Bader charges (6 atoms, 294 k-points): 5 s on 4 vCPUs (AMD EPYC)."]}}